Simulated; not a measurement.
{"formula": "BaSnO3", "space_group": "Pm-3m", "property": "the elastic constants, and the bulk, shear and Young's moduli", "method": {"name": "small strains, starting from the crystal as relaxed in LDA", "program": "our DFT code", "run_in": "LDA", "as_run": ["Our DFT code strained the relaxed crystal, in LDA."], "in_general": "The cell is strained slightly along each independent direction, its atoms are relaxed, and the elastic constants are read from the stresses, in the ground state's own method and magnetic order. The moduli are Hill's means for a dense polycrystal at 0 K. They say how a perfect crystal gives at first, and nothing of when it yields or breaks. Our DFT code, VASP or ABINIT gives the forces and stresses, and our own scripts fit the constants to them. Outside our DFT code they also relax the atoms, and they correct VASP's stress for its cutoff."}, "notes": ["Our DFT code strained the relaxed crystal, in LDA."], "structure": {"cell": {"a": 4.083}, "sites": [["Ba", "1a", 0, 0, 0], ["Sn", "1b", 0.5, 0.5, 0.5], ["O", "3c", 0, 0.5, 0.5]], "relaxed_in": "LDA", "starting_structure": "a measured one from the Crystallography Open Database"}, "values": {"bulk_modulus_in_GPa": 166, "shear_modulus_in_GPa": 104, "Young's_modulus_in_GPa": 257}, "notes_on_the_results": {"notes": ["Elastic constants in GPa (atoms relaxed under strains of about 1%): C₁₁ = 312, C₁₂ = 93.4, C₄₄ = 100.", "A polycrystal, by Hill's mean: bulk modulus 166 GPa, shear modulus 104 GPa, Young's modulus 257 GPa, Poisson's ratio 0.24."]}, "run_times": {"this_calculation": ["Our DFT code, LDA relaxation in a fixed cell for the elastic constants, 2 runs (5 atoms, 256 k-points, 1 step): 7 to 12 s each on 4 vCPUs (Intel Xeon)."]}}